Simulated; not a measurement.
{"step": "Si2H6* + Br* → SiH3SiH2* + HBr*", "covered_by": "Br*, 8 in the cell, or 6.4 a nm²", "face": "tetragonal WSi₂(112)", "about": "Part of a network of reactions for the thermal atomic layer deposition of WSi2 on itself. The slab was cut from the crystal at rev-vdW-DF2's lattice (a = 3.226, c = 7.858 Å), and is 8.4 Å thick, with its lowest 57% of atoms held and Si outermost. In rev-vdW-DF2 it had the lowest surface energy of 19 endings of 9 low-index faces that aren't polar, each in its smallest cell, at chemical potentials midway between those of the film's equilibria with its two neighbouring solids. In rev-vdW-DF2's tests of this slab with Cl, CO and an adatom, a finer k-mesh than the energies' moved an energy of adsorption by up to 0.005 eV (0.3%), a wider cell (where the site was the same) by 0.04 eV (2.4%), and more held layers by 0.09 eV (5.5%), where the percentages are of those energies' mean size. Its outer atoms shift off their symmetric places, in patterns that lie within 0.02 eV a cell of one another. The film is taken to be this form of the crystal, though it may grow in another, or be amorphous.", "method": "Plane-wave PAW DFT in our DFT code. rev-vdW-DF2 made the structures and vibrations, from starts that learned potentials proposed, and r²SCAN+rVV10, optB88-vdW and RPBE are single points on those structures. optB88-vdW is close kin to rev-vdW-DF2, so their agreement shows little. RPBE has no dispersion, so it binds large fragments too weakly, to the slab and to each other. A star marks what is adsorbed. Energies are electronic, with no zero-point energy unless they say so. PET-MAD ran with D3 dispersion. The slab is W24Si60, with its lowest 48 atoms held, in a cell of 1.24 nm² by 30 Å, with a dipole correction. Its k-mesh is 2×2 shifted for structures and 3×3 for energies, which are extrapolated from a Gaussian smearing of 0.2 eV. Each energy had a search for lower electronic states. rev-vdW-DF2's also tested for a magnet, and the other methods have spin only where it found one. In a bond or a structure the slab's atoms are marked (s) and the layer's (l), and z is from the slab's highest atom under the layer alone. Atoms count as bonded within 1.22 times the sum of their covalent radii plus 0.1 Å, and hollows of different stacking aren't told apart. Wavenumbers are with the slab held still, so by the reduced mass the stretch of a bond to one of its atoms is too low, by up to about half where that atom is much the lighter. The layer is held still too, so the stretch of a heavy atom's bond to one of its light atoms can be several times too low. The layer's copies are spectators, and whatever the equation names is added to them. Every structure has that same count, which stay whole on the slab but are arranged anew, and its energy is taken against the layer alone, as its own search arranged it, which needn't be the lowest way. What is added can squeeze the spectators into the rest of a small cell, which can cost more than on a wide face at this coverage. Only a metal atom that is added, bare or in a complex, may bond to spectators, and not if one of its ligands is their like. Any other bond to one counts as another species, and so as another step. Whether such a layer would form, or last at a process's temperature, isn't tested here. Each reactant and product is at its lowest found, in a cell of its own with the whole layer. But Si2H6* was sought by landing the free molecule, so a lower form may lie behind a barrier. A path may pass through such a form, and the values still count from the given one.", "the_layer_alone_in_rev-vdW-DF2": {"copies_by_their_bonds": {"Br to 1 Si": 6, "Br to 1 Si and 1 W": 2}, "it_rebuilds_the_face": "It moves atoms of the slab by up to about 0.9 Å."}, "search": "The learned potential PET-MAD began 18 scans and 40 guesses with the bonds half made, tried tops in 112 further arrangements of the spectators, and refined the lowest. DFT tried 3 of its lowest paths, and a lower one may exist. Moves between sites, of the spectators too, are taken to be faster than the step.", "known_errors": ["Against 15 barriers of small molecules on Ru, Rh, Ir and NiAl, derived from measurements (three are those of functionals that match molecular beams, one of them RPBE), the mean absolute error was 0.41 eV (46% of the mean size) in rev-vdW-DF2, 0.50 (55%) in r²SCAN+rVV10, 0.35 (39%) in optB88-vdW and 0.16 (18%) in RPBE. On average rev-vdW-DF2 put the 7 from the gas 0.56 eV (77%) too low, the 5 splittings on the surface 0.29 eV (31%) too low and the 3 recombinations 0.28 eV (22%) too high. In rev-vdW-DF2, 29 differences between them of over 0.2 eV (0.87 on average) were 58% off, and 86% had the right sign. So rev-vdW-DF2 missed our pass mark (0.2 eV and 25%, with differences under 50% off and 85% right in sign). RPBE met it. Trends between faces are barely tested. No measured case had a halogen, a precursor or a large ligand, or was on Mo or a silicide.", "That check is of clean faces. Among spectators only two values were checked, water's binding among O on Ru and CO's barrier to burning among O on Rh (with 0.44 of a layer, against the measured 0.5), and the mean absolute error was 0.18 eV (20% of the mean size) in rev-vdW-DF2, 0.33 (37%) in r²SCAN+rVV10, 0.18 (21%) in optB88-vdW and 0.27 (30%) in RPBE. These are too few for a pass.", "A lower arrangement may exist. A fragment that is no step's reactant has seldom had such a start.", "Of 161 random states and tops on covered faces, a search twice as long from another seed found one lower by over 0.1 eV for 29 (18%), by 1.12 eV at most, and only a higher one for 25. It found one for 1 of the 2 that had none.", "In 14 random cases with no spin in the narrower cells, VASP's r²SCAN+rVV10 gave the saddles' heights over their two ends within 0.008 eV of this program's on average (1.0% of their mean size), and 0.04 eV at worst."], "outcome": "The top is a saddle that was converged on DFT's forces, with a negative curvature along its mode. DFT relaxations from its two sides gave the structures before and after it. Those could stop at 0.05 eV/Å, so either may be a shelf and no true minimum.", "top_above_the_reactants_eV": {"covered": {"rev-vdW-DF2": 2.06, "r²SCAN+rVV10": 2.17, "optB88-vdW": 2.21, "RPBE": 2.57, "range": "0.51 eV, 23% of their mean size (0.15 eV without RPBE)"}, "clean": {"rev-vdW-DF2": 1.24, "r²SCAN+rVV10": 1.29, "optB88-vdW": 1.33, "RPBE": 1.51}}, "top_above_the_products_eV": {"covered": {"rev-vdW-DF2": 1.37, "r²SCAN+rVV10": 1.42, "optB88-vdW": 1.32, "RPBE": 1.74, "range": "0.42 eV, 29% of their mean size (0.10 eV without RPBE)"}, "clean": {"rev-vdW-DF2": 0.62, "r²SCAN+rVV10": 0.64, "optB88-vdW": 0.66, "RPBE": 0.88}}, "reaction_energy_eV": {"covered": {"rev-vdW-DF2": 0.69, "r²SCAN+rVV10": 0.75, "optB88-vdW": 0.89, "RPBE": 0.83, "range": "0.20 eV, 25% of their mean size (0.20 eV without RPBE)", "signs": "agree"}, "clean": {"rev-vdW-DF2": 0.62, "r²SCAN+rVV10": 0.66, "optB88-vdW": 0.68, "RPBE": 0.63}}, "rise_of_the_top_from_the_clean_face_eV": {"rev-vdW-DF2": 1.51, "r²SCAN+rVV10": 1.57, "optB88-vdW": 1.45, "RPBE": 2.3, "range": "0.85 eV, 50% of their mean size (0.12 eV without RPBE)", "signs": "agree"}, "rates": {"about": "By transition-state theory, at kT/h over the highest in free energy of the top and the two sides, with no tunnelling, diffusion or count of equivalent paths. Where two fragments meet, a constant is per site, and is to be multiplied by both coverages. The adsorbate's atoms vibrate harmonically on a rigid slab, with imaginary modes and those under 50 cm⁻¹ raised to that, which understates the entropy of what is loosely bound. They leave out the layer's own vibrations and the entropy of its arrangements.", "°C": [200, 300, 400], "forward": {"rev-vdW-DF2_zero_point_change_to_the_top_eV": -0.08, "rev-vdW-DF2_prefactor_over_the_top_at_300_°C_per_s": "1.4e+12", "log10_rate_constant_per_s": {"rev-vdW-DF2": [-8.9, -5.2, -2.6], "r²SCAN+rVV10": [-10.1, -6.2, -3.4], "optB88-vdW": [-10.5, -6.5, -3.7], "RPBE": [-14.3, -9.7, -6.4], "range": [5.4, 4.5, 3.8], "range_without_RPBE": [1.6, 1.3, 1.1]}}, "backward": {"rev-vdW-DF2_zero_point_change_to_the_top_eV": -0.04, "rev-vdW-DF2_prefactor_over_the_top_at_300_°C_per_s": "7.7e+12", "log10_rate_constant_per_s": {"rev-vdW-DF2": [-1.3, 1.2, 3.0], "r²SCAN+rVV10": [-1.8, 0.8, 2.6], "optB88-vdW": [-0.8, 1.6, 3.3], "RPBE": [-5.2, -2.1, 0.2], "range": [4.4, 3.7, 3.1], "range_without_RPBE": [1.0, 0.8, 0.7]}}}, "in_rev-vdW-DF2": {"apart": {"Si2H6*": "it lies clear of the slab", "Br*": "Br to 1 Si", "HBr*": "it lies clear of the slab", "SiH3SiH2*": "Si to 1 Si and 1 W; H to 1 Si"}, "along_the_path": {"before": {"eV_against_the_top_on_the_structures_mesh": -1.57, "parting_Si1–H3_Å": 1.49, "forming_H3–Br9_Å": 3.56, "bonded": "Br to 1 Si"}, "top": {"eV_against_the_top_on_the_structures_mesh": 0.0, "parting_Si1–H3_Å": 1.7, "forming_H3–Br9_Å": 1.98, "bonded": "Si to 1 Si; H to 1 Si"}, "after": {"eV_against_the_top_on_the_structures_mesh": -1.09, "parting_Si1–H3_Å": 5.3, "forming_H3–Br9_Å": 1.45, "bonded": "Si to 1 Si"}}, "at_the_top": {"bonds_to_the_slab_Å": {"Si1–Si(s)": [2.65], "H3–Si(s)": [1.83]}, "own_bonds_Å": {"Si1–H2": 1.5, "Si1–H3": 1.7, "Si1–H4": 1.51, "Si1–Si5": 2.35, "Si5–H6": 1.5, "Si5–H7": 1.49, "Si5–H8": 1.49}, "bader_charge_e": -0.43, "bader_charges_e": {"Si1": 1.56, "H2": -0.62, "H3": -0.49, "H4": -0.64, "Si5": 2.17, "H6": -0.65, "H7": -0.63, "H8": -0.63, "Br9": -0.5}, "work_function_eV": {"the_layer_alone": 5.37, "with_it": 5.24}, "wavenumbers_cm-1": "549i 33 46 58 65 96 128 146 183 195 420 436 491 503 649 698 791 826 850 895 913 1211 2021 2126 2138 2182 2200", "to_the_nearest_spectators_Å": ["Br9–Br(l) 3.43", "H2–Br(l) 3.56", "Si1–Br(l) 3.64"], "structure_Å": "Si1 0.00 0.00 2.27; H2 1.37 0.49 1.95; H3 -0.97 1.26 1.66; H4 -0.19 -1.41 1.77; Si5 -0.64 0.16 4.53; H6 -0.35 -1.19 5.12; H7 -2.09 0.44 4.63; H8 0.18 1.20 5.21; Br9 -1.06 3.02 2.57; Si(s) -0.79 0.84 -0.11; Br(l) -3.40 5.10 1.17; Br(l) 4.92 0.71 2.20; Br(l) 2.62 -2.53 2.20"}}, "doubts": ["Some of these results are doubtful; see the notes after them."], "notes_on_the_results": {"doubts": ["Si2H6*, with the layer, moves an atom of the slab by about 0.97 Å, so it doesn't simply lie on the face as that was cut.", "Br*, with the layer, moves an atom of the slab by about 1.52 Å, so it doesn't simply lie on the face as that was cut.", "HBr*, with the layer, moves an atom of the slab by about 0.95 Å, so it doesn't simply lie on the face as that was cut.", "SiH3SiH2*, with the layer, moves an atom of the slab by about 1.19 Å, so it doesn't simply lie on the face as that was cut.", "In rev-vdW-DF2 2 of 3 starts of SiH3SiH2* didn't stay as they were. The lowest of those moved an atom of the surface by 1.8 Å, 0.16 eV below the given state, which may be short-lived.", "The top, with the layer, moves an atom of the slab by about 1.17 Å, so it doesn't simply lie on the face as that was cut."]}, "run_times": ["a search for a fragment's layers with the learned potential PET-MAD (100 atoms): 1,198 s on 16 vCPUs (AMD EPYC).", "anneals by molecular dynamics, and relaxations with a learned potential, and not DFT (92 atoms): 98 s on one shared H100.", "relaxations with a learned potential, and not DFT (92 atoms): 2 s on one shared H100.", "rev-vdW-DF2 relaxation of a slab in our DFT code, 5 runs (92 atoms): 66 to 101 s each on 16 vCPUs (AMD EPYC).", "rev-vdW-DF2 single point on a slab in our DFT code, with a search for lower electronic states, 4 runs (92 to 101 atoms): 22 to 859 s each on 16 vCPUs (AMD EPYC, Intel Xeon).", "a search for a fragment's poses with the learned potential PET-MAD (92 atoms): 310 s on 16 vCPUs (AMD EPYC).", "a search for a step's saddles with the learned potential PET-MAD, 2 runs (93 to 101 atoms): 2,000 to 2,901 s each on 16 vCPUs (AMD EPYC).", "a search for a fragment's poses among spectators with the learned potential PET-MAD (100 atoms): 704 s on 16 vCPUs (Intel Xeon).", "rev-vdW-DF2 search for a saddle and its ends in our DFT code, with the learned potential PET-MAD choosing the steps (101 atoms): 841 s on 16 vCPUs (AMD EPYC).", "r²SCAN+rVV10 single point on a slab in our DFT code, with a search for lower electronic states, 2 runs (92 to 101 atoms): 189 to 307 s each on 16 vCPUs (Intel Xeon).", "optB88-vdW single point on a slab in our DFT code, with a search for lower electronic states, 2 runs (92 to 101 atoms): 80 to 83 s each on 16 vCPUs (Intel Xeon).", "RPBE single point on a slab in our DFT code, with a search for lower electronic states, 2 runs (92 to 101 atoms): 36 to 75 s each on 16 vCPUs (AMD EPYC, Intel Xeon).", "rev-vdW-DF2 force constants of an adsorbate by finite differences in our DFT code, 2 runs (101 atoms): 378 to 691 s each on 16 vCPUs (AMD EPYC, Intel Xeon)."]}